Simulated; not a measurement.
{"formula": "Rh7Pd", "space_group": "Fm-3m", "property": "electric field gradients and quadrupole couplings", "method": {"name": "r²SCAN", "program": "dft", "known_error": "In our tests on 74 crystals, 83 quadrupole couplings of various elements lay typically 10% from the measured ones, and within 25% four times in five, though small ones can be far off."}, "notes": ["The gradients are for atoms at rest. Vzz is the tensor's principal value of largest size. A site's number counts its element's sites in the structure's order."], "structure": {"cell": {"a": 7.626}, "sites": [["Rh", "4a", 0, 0, 0], ["Rh", "24d", 0, 0.25, 0.25], ["Pd", "4b", 0.5, 0.5, 0.5]], "relaxed_in": "r²SCAN", "starting_structure": "a calculated one from the Open Quantum Materials Database"}, "values": {"sites": {"Rh1": {"Vzz_1e21_V_per_m2": 0.0}, "Rh2": {"Vzz_1e21_V_per_m2": 1.66, "asymmetry": 0.79, "Vzz_axis": "along ⟨110⟩ (towards a neighbouring Rh)"}, "Pd": {"Vzz_1e21_V_per_m2": 0.0}}}, "ground_state": {"method": "r²SCAN", "program": "dft", "energy_above_hull_meV_per_atom": 55, "magnetic_order": "none"}, "notes_on_the_results": {"notes": ["By Löwdin's projections, Rh2's d orbitals hold 8.17 electrons, and dxy + dx²−y² − (dxz + dyz)/2 − dz² is +0.06, with z along the axis of Vzz. These counts move charge from anions to cations, so they compare only between sites with like neighbours, and to about 0.03 electron. A positive imbalance makes Vzz more positive, but uneven p orbitals, which aren't counted, often outweigh it."]}, "run_times": {"this_property": ["r²SCAN single point with electric field gradients, 2 runs (8 atoms): 15 s (12×12×12 k-mesh) and 22 s (15×15×15 k-mesh) on 4 vCPUs (AMD EPYC).", "r²SCAN single point (8 atoms, 9×9×9 k-mesh): 11 s on 4 vCPUs (AMD EPYC).", "Together these used 3.2 vCPU-minutes."]}}